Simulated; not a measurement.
{"property": "core-level binding energies and their shifts (XPS)", "surface": "hydroxylated monoclinic HfO₂(-111), with 2.3 terminal OH, 2.3 bridging OH and 2.3 H₂O per nm²", "species": "What this step leaves on the surface.", "step": "First ligand exchange, on hydroxylated monoclinic HfO₂(-111), with 2.3 terminal OH, 2.3 bridging OH and 2.3 H₂O per nm²: AlMe₃ monomer binds at O–H and loses Me as CH₄", "equation": "O–H* + AlMe₃ → O–AlMe₂* + CH₄", "notation": "A star marks what is bound to the surface. Me is methyl. AlMe₃ arrives as a monomer. Such compounds can form dimers or chains, and the energies leave out what it takes to part those.", "molecules": ["AlMe₃, trimethylaluminium (TMA)", "CH₄, methane"], "structure_from": "r²SCAN+rVV10 in our DFT code relaxed it, after a search with a learned potential. In that functional the step's energy is -3.28 eV, where a negative one is downhill. That doesn't show that the step occurs, and the product may have lower forms.", "series": ["Core levels after a step on several surfaces: AlMe₃ monomer binds at X–H and loses Me as CH₄, changing the surface", "Core levels after a step on hydroxylated monoclinic HfO₂(-111), with 2.3 terminal OH, 2.3 bridging OH and 2.3 H₂O per nm²: MMe₃ binds at O–H and loses Me as CH₄, changing the central atom M", "Core levels after a step on hydroxylated monoclinic HfO₂(-111), with 2.3 terminal OH, 2.3 bridging OH and 2.3 H₂O per nm²: AlL₃ binds at O–H and loses L as HL, changing the ligand L", "Core levels after a step on hydroxylated monoclinic HfO₂(-111), with 2.3 terminal OH, 2.3 bridging OH and 2.3 H₂O per nm²: a precursor of Al binds at O–H and loses Me as CH₄, changing the rest of the precursor"], "slab": "The slab was cut from the bulk crystal, with 3 trilayers, of which the lowest is held. Water was partly split on it, at places that were sought with the learned potential PET-MAD and ranked in r²SCAN+rVV10. Its back has the same ending, which is held too. Here its cell has 84 O, 36 Hf, 29 H, Al and 2 C in all, on 1.31 nm², which makes 0.76 of the added species per nm².", "definition": "A binding energy is the energy that takes one electron out of that atom's core shell, with the other electrons relaxed and the nuclei held, as in the main line of an X-ray photoelectron spectrum (XPS). It counts from the clean face's vacuum level, with the substrate's own lines held where they are on the clean face, as spectra are aligned in practice. A measured spectrum counts from the sample's Fermi level, and so lies several eV lower, so it's the distances between the lines here, the substrate's included, that compare with one. A shift is this line less the other, so that a positive one is a higher binding energy. Its initial-state part is the change in the depth of the shell's Kohn–Sham level without a hole, and its final-state part is the rest, which is negative where the hole is better screened. Satellites, multiplets and vibrations are left out.", "method": "Plane-wave PAW DFT in VASP 6.6.1, in r²SCAN, HSE06 and PBEsol, all on that one structure, with a cutoff of 450 eV, real-space projectors, Gaussian smearing of 0.05 eV, the Γ point, and the Coulomb kernel cut off across the vacuum. The PAW files are O, Hf_sv_GW, H, Al_GW and C. Each energy is the difference of two self-consistent total energies, with and without the hole (ΔSCF). The hole is spherical and has no spin, and the rest of the core is frozen. The runs have no spin. The electron leaves the slab. Our own classical correction turns the thin slab, with a hole in every cell, into a thick solid with one hole. It treats the hole as a charge in a layered dielectric (after Komsa and Pasquarello, Phys. Rev. Lett. 110, 095505, 2013), whose permittivity is the slab's own answer to a field in r²SCAN. With a hole the bands' fillings are held, with few or no empty bands, so VASP's warnings of too few bands and of their order are expected. The energy is minimised until a step gains under 3 meV, or for at most 16 steps (twice, if those still gain over 30), in PBEsol from the ground state's orbitals, and then in each other functional from the last one's. That aims at the state which grows out of the ground state, though where the hole pulls an empty level down, electrons can drift into it. Charges are Bader's, from critic2, and count the hole's own. They're only a rough guide to a shift, since a hole makes its atom's basin swell, and the border between two atoms of one element moves easily. So a species' gain of Bader electrons overstates what the hole draws from the slab, most of all where its atom is bonded to the surface. A bond here is a distance within about 0.4 Å of the sum of two covalent radii. For H that is 0.3 Å, so a line's fragment may be named without an H that bridges to the surface.", "scale": "The calculation gives only differences, so each functional is made to match one measured line of each element, which no shift depends on: Al 2p3/2 at 72.7 eV from the Fermi level in aluminium (as given by Preobrajenski et al., 2021), with HSE06 made to match r²SCAN on AlCl3 gas instead; C 1s at 290.84 eV in CH4 gas (as given by Wang and Chong, 2025); O 1s at 539.9 eV in H2O gas (as given by Ozaki et al., 2016); Hf 4f7/2 at 14.2 eV from the Fermi level in hafnium (as given by the X-Ray Data Booklet), with HSE06 made to match r²SCAN on HfCl4 gas instead. ", "known_errors": "Our lab check was on OH, water and small molecules on oxides, half of them on TiO₂. r²SCAN missed 14 measured shifts between two lines of one element in one sample by 0.30 eV on average, or 11% of their mean size (HSE06 by 0.31 eV and PBEsol by 0.29 eV), and by 1.1 at most, and had the right sign in 14 of the 14 of 0.2 eV or more. It missed 4 distances between lines of unlike elements by 0.34 eV on average, or 0.16% (HSE06 by 0.26 eV and PBEsol by 0.53 eV), and by 0.5 at most. That met our own marks. It had no case like this one, with such a species on this sort of substrate, so these values' errors may be larger. The scale of Al and Hf is set in a metallic crystal, and carries over to other materials less well. On such scales r²SCAN's binding energies of gases were off from measurements by -0.1 to +0.1 eV for Sn, -1.2 to -0.3 eV for Ti, -1.1 to -0.3 eV for Cr, +0.3 to +0.4 eV for Fe and +0.2 to +0.9 eV for Co (at most 0.3%), and no other element was tested. A distance between such a line and another element's has that error too, and shifts between like compounds should be surer. On the molecules by which we chose the PAW files, r²SCAN's shifts differed on average from those of all-electron PySCF, whose whole core relaxes, by 0.15 eV for Al (6%; 6 molecules; 0.09 eV in the final-state part alone), 0.05 eV for C (1%; 10 molecules; 0.03 eV in the final-state part alone), 0.03 eV for O (2%; 8 molecules; 0.05 eV in the final-state part alone) and 0.04 eV for Hf (2%; 3 molecules; 0.25 eV in the final-state part alone). In tests on a few insulators and semiconductors, a line moved by 0.03 eV on average and 0.16 at most with the holes twice as far apart, at the same coverage (21 holes, in PBEsol); by 0.03 eV on average and 0.10 at most with a thicker slab (9 holes, in PBEsol); by 0.01 eV on average and 0.08 at most with a finer k-mesh (15 holes, in PBEsol); by 0.03 eV on average and 0.13 at most with a cutoff of 600 eV and exact projectors (9 holes, in r²SCAN). Between our thin slabs of one compound, the distance of the substrate's own lines from each other varies by up to about 0.4 eV (0.7 in SrTiO₃). No shift of a surface species from a free molecule was checked against measurements, and such a one also has the error of the face's vacuum level. The lines are for this coverage, and include the field of the species in the other cells. In three PBEsol tests outside metals, a quarter of the coverage moved a line by 0.14 to 0.37 eV, or 14 to 27% of the species' change to the vacuum level. A line also depends on its structure: bonds 0.02 Å shorter moved one molecule's Hf 4f by 0.22 eV.", "doubts_on_the_structure": ["Each line's atom is described by its bonds in the structure that was used."], "substrate": {"about": "Its own lines are of a hole on one atom near the clean slab's middle, which is only 5 Å under its outermost atoms, moved by their initial-state shifts to the mean of that element's atoms there.", "binding_energy_eV": {"Hf 4f7/2": {"r²SCAN": 20.85, "HSE06": 20.83, "PBEsol": 20.5}, "O 1s": {"r²SCAN": 534.74, "HSE06": 534.72, "PBEsol": 534.89}}, "standard_deviation_of_those_atoms'_levels_in_r²SCAN_eV": {"Hf": 0.04, "O": 0.27}, "electronic_permittivity_in_the_slab's_middle_in_r²SCAN": 4.5, "change_of_the_vacuum_level_from_the_clean_face's_in_r²SCAN_eV": 0.32}, "lines": [{"line": "Al 2p3/2", "atom": "Al1", "which_is": "Al in C2H6Al, bonded to 2 C, and to 2 O of the surface", "atoms_like_it_with_itself": 1, "bond_lengths_ang": {"C": [1.96, 1.98], "surface O": [1.81, 1.85]}, "height_over_the_clean_face's_outermost_heavy_atom_ang": 0.9, "binding_energy_eV": {"r²SCAN": 77.84, "HSE06": 77.79, "PBEsol": 77.71}, "shifts": [{"from": "free AlMe3's Al bonded to 3 C", "eV": {"r²SCAN": -1.5, "HSE06": -1.51, "PBEsol": -1.61}, "initial-state_part_in_r²SCAN_eV": -0.38, "final-state_part_in_r²SCAN_eV": -1.12}], "in_r²SCAN": {"bader_charge_without_and_with_the_hole_e": [2.38, 2.6], "species'_gain_of_bader_electrons_with_the_hole": 0.25, "correction_for_the_hole's_images_already_included_eV": 2.82}}, {"line": "C 1s", "atom": "C2", "which_is": "C in C2H6Al, bonded to 3 H and Al", "atoms_like_it_with_itself": 1, "bond_lengths_ang": {"H": [1.09, 1.1, 1.1], "Al": [1.96]}, "height_over_the_clean_face's_outermost_heavy_atom_ang": 2.4, "binding_energy_eV": {"r²SCAN": 288.04, "HSE06": 288.09, "PBEsol": 288.12}, "shifts": [{"from": "free AlMe3's C bonded to 3 H and Al", "eV": {"r²SCAN": -1.41, "HSE06": -1.39, "PBEsol": -1.42}, "initial-state_part_in_r²SCAN_eV": -0.6, "final-state_part_in_r²SCAN_eV": -0.81}], "in_r²SCAN": {"bader_charge_without_and_with_the_hole_e": [-0.74, -1.35], "species'_gain_of_bader_electrons_with_the_hole": 0.09, "correction_for_the_hole's_images_already_included_eV": 3.06}}, {"line": "C 1s", "atom": "C3", "which_is": "C in C2H6Al, bonded to 3 H and Al", "atoms_like_it_with_itself": 1, "bond_lengths_ang": {"H": [1.09, 1.1, 1.1], "Al": [1.98]}, "height_over_the_clean_face's_outermost_heavy_atom_ang": 1.3, "binding_energy_eV": {"r²SCAN": 288.19, "HSE06": 288.24, "PBEsol": 288.23}, "shifts": [{"from": "free AlMe3's C bonded to 3 H and Al", "eV": {"r²SCAN": -1.26, "HSE06": -1.24, "PBEsol": -1.31}, "initial-state_part_in_r²SCAN_eV": -0.08, "final-state_part_in_r²SCAN_eV": -1.18}], "in_r²SCAN": {"bader_charge_without_and_with_the_hole_e": [-0.6, -1.3], "species'_gain_of_bader_electrons_with_the_hole": 0.12, "correction_for_the_hole's_images_already_included_eV": 2.84}}, {"line": "O 1s", "atom": "O4", "which_is": "surface O bonded to H and Hf, and to Al of the species", "atoms_like_it_with_itself": 1, "bond_lengths_ang": {"H": [0.97], "Hf": [2.2], "species Al": [1.81]}, "height_over_the_clean_face's_outermost_heavy_atom_ang": 0.0, "binding_energy_eV": {"r²SCAN": 536.71, "HSE06": 536.68, "PBEsol": 536.67}, "shifts": [{"from": "the substrate's own line", "eV": {"r²SCAN": 1.97, "HSE06": 1.96, "PBEsol": 1.79}, "initial-state_part_in_r²SCAN_eV": 0.56, "final-state_part_in_r²SCAN_eV": 1.41}], "in_r²SCAN": {"bader_charge_without_and_with_the_hole_e": [-1.45, -0.93], "correction_for_the_hole's_images_already_included_eV": 2.64}}, {"line": "O 1s", "atom": "O5", "which_is": "surface O bonded to H and Hf, and to Al of the species", "atoms_like_it_with_itself": 1, "bond_lengths_ang": {"H": [0.96], "Hf": [2.18], "species Al": [1.85]}, "height_over_the_clean_face's_outermost_heavy_atom_ang": -0.2, "binding_energy_eV": {"r²SCAN": 536.97, "HSE06": 536.94, "PBEsol": 536.92}, "shifts": [{"from": "the substrate's own line", "eV": {"r²SCAN": 2.23, "HSE06": 2.21, "PBEsol": 2.03}, "initial-state_part_in_r²SCAN_eV": 0.97, "final-state_part_in_r²SCAN_eV": 1.26}], "in_r²SCAN": {"bader_charge_without_and_with_the_hole_e": [-1.42, -0.88], "correction_for_the_hole's_images_already_included_eV": 2.63}}], "agreement_of_the_functionals": {"shifts_whose_sign_they_agree_on": 5, "shifts_whose_sign_they_disagree_on": 0, "their_mean_span": "0.12 eV, or 7% of the shifts' mean size"}, "clean_face's_top_atoms'_binding_energies_in_r²SCAN_eV": ["O bonded to 2 H and Hf, 0.0 Å deep: 537.98", "O bonded to H and Hf, 0.3 Å deep: 535.97", "O bonded to H and 2 Hf, 1.0 Å deep: 536.33", "O bonded to 3 Hf, 1.7 Å deep: 534.41", "O bonded to 4 Hf, 3.0 Å deep: 535.10", "O bonded to 3 Hf, 2.3 Å deep: 534.28"], "structure": {"about": "In Å, with z along the outward normal. The atoms with lines are numbered, and the rest of the species and the slab's nearest atoms follow.", "cell_ang": [[11.87, 0.0, 0.0], [-4.945, 11.033, 0.0], [0.0, 0.0, 25.0]], "atoms": ["Al1 0.00 0.00 0.00", "C2 0.86 0.87 1.54", "C3 -1.18 -1.55 0.36", "O4 -0.98 1.22 -0.92", "O5 1.40 -0.43 -1.14", "H -1.79 -1.26 1.23", "H -0.68 -2.48 0.64", "H -1.93 -1.80 -0.40", "H 0.14 1.18 2.30", "H 1.58 0.22 2.04", "H 1.41 1.77 1.24", "H 2.27 -0.46 -0.74", "H -0.67 2.12 -0.80", "Hf 1.61 -0.15 -3.29", "Hf -1.51 1.12 -3.05", "H 0.52 -2.64 -1.33", "O -2.76 -0.49 -2.45", "O -0.34 -0.70 -3.04", "Hf -1.64 -2.30 -2.93", "O 3.63 -0.48 -2.57", "O 0.03 -3.25 -1.89", "O 0.53 1.69 -3.19", "O -1.94 3.20 -2.61", "H -4.17 -4.01 -0.65", "H -1.13 -5.29 -0.82", "O 2.06 -2.12 -3.88", "H -3.50 3.32 -0.67", "O -2.60 -4.18 -2.59", "O 0.67 4.21 -1.87"]}, "run_times": ["the ground state of a slab in VASP, in PBEsol and then r²SCAN and then HSE06, with its answer to a field (152 atoms): 4,314 s on 16 vCPUs (AMD EPYC).", "a core hole of a slab in VASP, in PBEsol and then r²SCAN and then HSE06, 5 runs (152 atoms): 2,298 to 3,264 s each on 16 vCPUs (AMD EPYC, Intel Xeon)."]}